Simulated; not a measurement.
{"formula": "CsSbF6", "space_group": "R-3", "property": "Seebeck coefficient against doping and temperature", "of": {"carriers": "holes"}, "method": {"name": "Boltzmann equation at a constant relaxation time, on r²SCAN's bands with spin–orbit coupling", "program": "The DFT code and BoltzTraP2 26.3.1", "known_error": "In our only tests with gaps over 1 eV in r²SCAN, on three oxides and TiCoSb, whose gaps reach 2.2 eV, it fell short of all 14 measured coefficients, typically by a third."}, "notes": ["BoltzTraP2 interpolated the bands from 78 k-points that symmetry leaves distinct, and misses further points near the edges by about 1 meV.", "Each mass is that of one parabolic band with as many holes and the same conductivity or Seebeck coefficient.", "The values without an axis are for grains of all orientations side by side.", "While one sign of carrier conducts, the coefficient depends on how the relaxation time changes with energy, and not on its length. The second set of values has scattering in proportion to the density of states, which in doped crystals missed measurements by more, nearly always falling short, and sometimes had the wrong sign.", "Doping only moves the Fermi level in the static crystal's bands, which is crude at 10²¹ per cm³. Phonon drag and polarons are left out, and whether the crystal can be so doped or so heated isn't calculated.", "The remaining notes are on the crystal's structure and ground state.", "The gap of a halide in r²SCAN is typically 25 to 35% too narrow, by our tests."], "caution": "Some of these results are doubtful; see the notes after them.", "values": {"net_doping_per_cm3": [1e+18, 1e+19, 1e+20, 1e+21], "seebeck_coefficient_microvolt_per_K": {"300 K": [876, 677, 479, 280], "600 K": [926, 728, 529, 331], "900 K": [940, 742, 544, 344]}, "seebeck_coefficient_with_scattering_by_density_of_states_microvolt_per_K": {"300 K": [876, 678, 480, 284], "600 K": [963, 765, 567, 370], "900 K": [986, 789, 590, 392]}, "seebeck_coefficient_by_axis_microvolt_per_K": {"a": {"300 K": [869, 670, 472, 272], "600 K": [917, 719, 520, 322], "900 K": [933, 735, 536, 337]}, "c": {"300 K": [904, 706, 507, 311], "600 K": [953, 754, 556, 357], "900 K": [958, 761, 562, 363]}}, "conductivity_over_relaxation_time_1e18_per_ohm_m_s": {"300 K": [0.00078, 0.0078, 0.078, 0.75], "600 K": [0.00052, 0.0052, 0.052, 0.51], "900 K": [0.00042, 0.0042, 0.042, 0.41]}, "conductivity_over_relaxation_time_by_axis_1e18_per_ohm_m_s": {"a": {"300 K": [0.00094, 0.0094, 0.094, 0.9], "600 K": [0.00059, 0.0059, 0.059, 0.58], "900 K": [0.00045, 0.0045, 0.045, 0.45]}, "c": {"300 K": [0.00046, 0.0046, 0.046, 0.45], "600 K": [0.0004, 0.004, 0.04, 0.39], "900 K": [0.00035, 0.0035, 0.035, 0.35]}}, "fermi_level_below_the_valence_band_top_eV": {"300 K": [-0.22, -0.16, -0.1, -0.04], "600 K": [-0.48, -0.36, -0.25, -0.12], "900 K": [-0.75, -0.57, -0.39, -0.21]}, "conductivity_mass_in_electron_masses": {"300 K": [36, 36, 36, 38], "600 K": [54, 54, 54, 55], "900 K": [67, 67, 67, 68]}, "seebeck_mass_in_electron_masses": {"300 K": [19, 19, 19, 19], "600 K": [14, 14, 14, 14], "900 K": [11, 11, 11, 10]}, "highest_power_factor_over_relaxation_time_1e10_W_per_m_K2_s": {"300 K": 5.9, "600 K": 5.6, "900 K": 4.9}, "doping_at_that_power_factor_per_cm3": {"300 K": 1e+21, "600 K": 1e+21, "900 K": 1e+21}, "seebeck_coefficient_at_that_power_factor_microvolt_per_K": {"300 K": 280, "600 K": 331, "900 K": 344}, "gap_of_these_bands_eV": 6.39}, "structure": {"cell": {"a": 7.867, "c": 8.088}, "sites": [["Cs", "3a", 0, 0, 0], ["Sb", "3b", 0, 0, 0.5], ["F", "18f", 0.051, 0.2156, 0.6376]], "relaxed_in": "r²SCAN", "starting_structure": "a measured one from the Crystallography Open Database"}, "ground_state": {"method": "r²SCAN", "program": "dft", "energy_above_hull_meV_per_atom": 0, "magnetic_order": "none"}, "notes_on_the_results": {"notes": ["The holes are so heavy that they may hop rather than move in bands, which the calculation assumes.", "The bands have a gap of 6.39 eV, against a gap of 6.39 eV without spin–orbit coupling.", "Within 0.3 eV of their top, the valence bands have maxima at the zone-boundary point k = (0.5, 0, 0.5) (3 valleys), at the zone-boundary point k = (0, 1, 0.5) (one valley, 0.05 eV lower) and at a point near k = (0, 0, 0.83) (2 valleys, 0.08 eV lower). Here k is in the reciprocal axes of the conventional cell. Valleys with a barrier of under 15 meV between them count as one.", "The highest power factor is sought among the dopings of 10¹⁷ to 10²¹ per cm³ that give the coefficient the carriers' own sign, and leave the Fermi level within 0.5 eV of the gap. At 300, 600 and 900 K it is still rising at one of those limits."]}, "run_times": {"this_property": ["r²SCAN+SOC single point with band energies, 2 runs (8 atoms, 81 k-points): 9 s (bands at 68 k-points) and 14 s (bands at 50 k-points) on 16 vCPUs (Intel Xeon).", "BoltzTraP2, band interpolation and Boltzmann transport (8 atoms, 14 bands, 78 irreducible k-points): 7 s on 4 vCPUs (AMD EPYC).", "BoltzTraP2, band interpolation and search for valleys (8 atoms, 14 bands, 78 irreducible k-points): 3 s on 4 vCPUs (AMD EPYC).", "Together these used 6.8 vCPU-minutes."]}}